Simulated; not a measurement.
{"formula": "HfAu4Zn3", "space_group": "P4/mmm", "property": "plasma frequency and Fermi velocity", "method": {"name": "r²SCAN", "program": "The DFT code and BoltzTraP2 26.3.1", "known_error": "In our tests on 28 metals, its plasma frequencies missed the measured ones by 13% in the median and were mostly too high, most of all in the magnets Fe and FeSn, at 1.7 and 2.6 times the measured."}, "notes": ["BoltzTraP2 interpolated the bands from 160 irreducible k-points. The sums over the Fermi surface are at 300 K, without spin–orbit coupling. The plasma frequency is Drude's, unscreened. All electrons are taken to have one mean free path λ, which isn't calculated. Correlations that make electrons heavier are left out."], "structure": {"cell": {"a": 4.482, "c": 6.648}, "sites": [["Hf", "1a", 0, 0, 0], ["Au", "4i", 0, 0.5, 0.2601], ["Zn", "1b", 0, 0, 0.5], ["Zn", "1c", 0.5, 0.5, 0], ["Zn", "1d", 0.5, 0.5, 0.5]], "relaxed_in": "r²SCAN", "starting_structure": "a calculated one from the Alexandria database"}, "values": {"plasma_frequency_eV": 6.11, "rms_fermi_velocity_1e5_m_per_s": 8.08, "resistivity_times_mean_free_path_1e-16_ohm_m2": 11.1, "lowest_plasma_frequency_eV": 6.05, "highest_plasma_frequency_eV": 6.22, "resistivity_times_mean_free_path_along_best_axis_1e-16_ohm_m2": 10.6, "resistivity_times_mean_free_path_along_worst_axis_1e-16_ohm_m2": 11.4}, "ground_state": {"method": "r²SCAN", "program": "dft", "energy_above_hull_meV_per_atom": 51, "magnetic_order": "none"}, "notes_on_the_results": {"notes": ["The plasma frequency is 6.05 eV in the ab plane and 6.22 along c, with a root mean square of 6.11. On their own k-mesh, these sums have 0.37 states per eV and atom at the Fermi level.", "The resistivity times λ is 11.4 × 10⁻¹⁶ Ω m² in the ab plane and 10.6 along c, with a harmonic mean of 11.1."]}, "run_times": {"this_property": ["r²SCAN single point with band energies, 2 runs (8 atoms, 360 k-points): 19 s (bands at 72 k-points) and 27 s (bands at 160 k-points) on 4 vCPUs (AMD EPYC).", "r²SCAN single point with band energies (8 atoms, 360 k-points, bands at 320 k-points): 15 s on 16 vCPUs (AMD EPYC).", "BoltzTraP2, band interpolation and Boltzmann transport, 2 runs (8 atoms, 6 bands): 9 s (160 irreducible k-points) and 10 s (72 irreducible k-points) on 4 vCPUs (AMD EPYC).", "Together these used 8.3 vCPU-minutes."]}}